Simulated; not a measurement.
{"formula": "Cu3SiO4", "space_group": "I-42m", "property": "surface energy and work function", "of": {"face": "(1 1 2)", "terminations": ["half a plane of O, with Cu3Si at 1.64 Å beneath it as cut", "half a plane of O, with 3 O at 0.38 Å beneath it as cut"]}, "method": {"name": "r²SCAN on a slab", "program": "dft", "known_error": "In our r²SCAN tests on four faces of Fe and Ni, work functions were 0.25 to 1.0 eV too low, and Fe's mean surface energy matched measurement; other magnets' are untested."}, "notes": ["The slab was started in the crystal's magnetic order, and no other was tried at the face.", "The surface stress is rough: in our test on one face of a metal, it went from 0.8 to 1.9 N/m with the mesh and the thickness.", "The moments are sizes, for each element's outermost atoms, however deep those lie. Each is within a sphere whose radius is about 0.4 of its atom's shortest bond, so a change in that bond at the face changes the value by that alone.", "The cut leaves half of one plane on each side, and a face that ends in a whole plane can have very different values.", "The cut breaks 13.1 Cu–O (2.03 to 2.04 Å) and 1.5 Si–O (1.64 Å) bonds per nm², for the two new faces together.", "The slab's two sides differ, so its energy and stress are their means, and any pair of numbers is in the order of the terminations.", "The slab is bare and stoichiometric. A learned potential (PET-OMat) chose its cut and starting positions, from which r²SCAN relaxed it, with its middle held. A reconstruction may have been missed, and no other thickness was tried.", "The remaining notes are on the crystal's structure and ground state.", "r²SCAN binds monovalent Cu in oxides too weakly against divalent Cu and the metal, by about 0.1 eV for each Cu atom in our test against measurement. So it makes Cu₂O unstable against CuO and Cu, though the real one is stable.", "Without a U, r²SCAN can turn an insulating oxide or halide with moments into a metal.", "r²SCAN can give a metal moments that are too large, or that the real one lacks, and can choose the wrong order."], "caution": "Some of these results are doubtful; see the notes after them.", "values": {"mean_surface_energy_J_per_m2": 0.73, "work_function_eV": [6.29, 5.52], "mean_tensile_surface_stress_averaged_over_directions_N_per_m": 1.0, "outer_atoms_move_out_from_slab_middle_A": [{"O": 0.15}, {"O": -0.26}], "moment_within_spheres_of_topmost_atoms_μB": [{"Cu": 0.18}, {"Cu": {"least": 0.1, "greatest": 0.53}}], "their_moment_within_spheres_in_the_crystal_μB": [{"Cu": 0.27}, {"Cu": 0.27}]}, "structure": {"cell": {"a": 4.44, "c": 8.912}, "sites": [["Cu", "2a", 0, 0, 0], ["Cu", "4d", 0, 0.5, 0.25], ["Si", "2b", 0, 0, 0.5], ["O", "8i", 0.2137, 0.2137, 0.3947]], "relaxed_in": "r²SCAN", "starting_structure": "a calculated one from the Open Quantum Materials Database", "slab": {"atoms": 64, "thickness_A": 10.3, "surface_cell": {"a": 5.45, "b": 12.56, "gamma": 90.0}}}, "ground_state": {"method": "r²SCAN", "program": "dft", "energy_above_hull_meV_per_atom": 144, "magnetic_order": "ferromagnetic", "kind_of_order_is_decided_in_this_method": false}, "notes_on_the_results": {"notes": ["Relaxed in a learned potential, the crystal itself gains a little by distorting, which may have lowered this surface energy by up to 0.07 J/m².", "Another cut of this face gives 0.8 J/m², as the mean of its two sides.", "The remaining notes are on the crystal's structure and ground state.", "The magnetic order is undecided, since the lowest states are too close to rank with confidence.", "The Cu ions lie on a symmetry axis and, by a rough count from the net moment, may have their d level partly filled, and no run started from a Jahn–Teller distortion that alternates from ion to ion. So r²SCAN could have missed a gap that needs such a distortion, or an order of the orbitals or charges."]}, "run_times": {"this_property": ["The learned potential PET-OMat, first guess at the structure, which DFT may not use (8 atoms): 11 s on 4 vCPUs (Intel Xeon).", "The learned potential PET-OMat, screening and relaxations of candidate slabs, 4 runs (at most 96 atoms): from 80 s (1 face) to 11 min (12 faces) on 16 vCPUs (AMD EPYC), summing to 19 min.", "r²SCAN relaxation in a fixed cell, 6 runs (spin-polarised, cell with vacuum): from 93 s (32 atoms, 42 k-points, 6 steps) to 3.5 min (56 atoms, 36 k-points, 6 steps) on 16 vCPUs (AMD EPYC), summing to 18 min.", "r²SCAN single point, 11 runs (spin-polarised): from 27 s (8 atoms, 2,916 k-points) to 5.4 min (56 atoms, 81 k-points, cell with vacuum) on 16 vCPUs, summing to 29 min.", "Together these used 18 vCPU-hours.", "These runs were for 6 cuts of its faces together."]}}